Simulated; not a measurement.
{"defect": "a vacancy of O", "place": "4.4 Å from the electrode's outer plane at interface 1, in the monoclinic HfO₂", "stack": "monoclinic HfO₂(010) between Mo(110) electrodes with 5.6 more O per nm²", "series": ["A vacancy of O (4-fold in the interior), in a stack of monoclinic HfO₂(010) between Mo(110) electrodes with 5.6 more O per nm², by its depth"], "model": "The clean cell has 255 atoms and an area of 107 Å², with sides of 10.6 and 10.2 Å. It repeats the electrode and the oxide with no vacuum, so it's a shorted capacitor with two interfaces, whose outer planes of metal are 21.5 Å apart. The electrode is 5 atomic planes of bcc Mo(110). It's strained by +2.5% and −1.0% in the plane, to fit the oxide, which has r²SCAN's lattice. The oxide has 6 O atoms beyond its formula for each interface. From interface 1 to 2, its planes of 8 cations have 14, 16, 16, 16, 16, 16, 16 and 14 O atoms before, between and after them. The learned potential PET-MAD annealed its faces from 2200 K, with springs that kept the electrode whole and the layers from mixing. r²SCAN took the lowest of 3 such stacks, tried 14 local disturbances on it (none of the last round lowered it by over 0.06 eV), and relaxed its atoms and period. It is one model, and a real interface has many structures.", "method": "Plane-wave PAW DFT in our DFT code, with waves that fade out about a cutoff of 510 eV and end at 561, a shifted 2×2×1 k-mesh and 0.2 eV of Gaussian smearing, extrapolated to none. The meta-GGA r²SCAN and the screened hybrid HSE06 each relaxed all the atoms, and the meta-GGA LAK is a single point on r²SCAN's structures. Each functional's last run had a search for lower electronic states, and a free spin unless a note says otherwise. A hybrid gives the oxide the widest gap of these, and is the least suited to the metal. The learned potential PET-MAD relaxed 11 starts at this site. r²SCAN relaxed 1 of the resulting forms and the unrelaxed site, and then the lowest with its ions moved as for a higher and a lower charge. HSE06 began from r²SCAN's lowest, from any near rival of another charge, from the unrelaxed site, and with those moves if a level lay near the Fermi level. Before r²SCAN's lowest form was chosen, another learned potential relaxed 64 distortions of the best so far, which gave no new form to try. The lattice is the clean stack's. Every formation energy includes r²SCAN's step to a 4×4×1 mesh, which is −0.01 eV. The oxide's band edges are its bulk's in the same functional, lined up by the potential at its inner atoms. The cell is neutral, so any charge on the defect comes from the electrodes, whose Fermi level sets it. Every value is for this cell's 9.4 × 10¹³ defects per cm², with no correction to a lone defect. Inside the oxide that density favours smaller charges, lowers a positive defect's levels and raises a negative one's. No value has vibrations or temperature.", "known_errors": "Against 10 measured barriers for electrons, in stacks with stoichiometric interfaces, HSE06 was 1.34 eV off on average (42% of their size), mostly too low. That failed our check, as it did no better between like cases than predicting no change. Against 8 measured barriers for electrons, in stacks with oxidised interfaces, HSE06 was 0.80 eV off on average (25% of their size), mostly too low. That failed our check, as it did no better between like cases than predicting no change. A defect's shift of the barrier had the measured sign in 9 of 9 cases in HSE06, as a median over sites, though 7 of those medians were under 0.1 eV. No formation energy or size of a shift was checked. Where this model's barriers differ from a real gate's, a defect inside the oxide can take another charge there, and its energy differs by about its charge times that. In r²SCAN, doubling the cell's area (at one k-point) lowered the formation energies of charged defects inside the oxide by 0.07 to 0.21 eV in HfO₂ (four cases, averaging 3.5% of their mean size) and by 0.4 to 0.5 eV in SiO₂ (three, 23%). It moved two in amorphous Al₂O₃ by −0.1 and +0.7 eV, the second of which had rebuilt the small cell's glass, and two at an interface by up to 0.06 eV. A harder search, from other random starts, agreed within 0.02 eV in 22 of 23 sampled cases, and lowered one O vacancy in a glass by 1.4 eV (23%). Both used only PET-MAD. Further starts from another learned potential lowered 5 of 50 cases by over 0.1 eV, by a median of 0.4 eV (19%) and up to 4.8, and the method says whether this case had those. No search annealed, so a lower form can still be missed, above all in a glass.", "conventions": "A formation energy exchanges atoms with O₂ molecules. Edges and peaks count from the Fermi level, and the near atoms' places from the defect, with z rising through the oxide from interface 1 to 2. The barrier runs from the Fermi level to the oxide's conduction edge, and HSE06's is for its own relaxed stack. The bands' shift fades towards a far electrode because the two are shorted. The barrier's shift follows that of the bands back to the nearer interface, and a positive one raises the electrode's effective work function. A peak is one in the density of Kohn–Sham states on the oxide's atoms near the defect, between −5 and +2.8 eV, and isn't a charge transition level. An orbital of both spins that lay wholly on those atoms would count as two states. The energy of moving this site's O atom elsewhere is the vacancy's formation energy plus that of the O in its new place, in a separate cell with r²SCAN's structure, so the two don't interact. A negative scavenging energy means that the electrode's interior would take it. An O that is added at the interface often takes another's site and pushes that one along it or into the oxide, so its energy depends on this model's structure.", "the_site_in_the_clean_stack_in_r²SCAN": [{"atom": "O101", "bonds_angstrom": ["Hf 2.11", "Hf 2.15", "Hf 2.22", "Hf 2.22"], "bader_charge": -1.38}], "formation_energy_eV": {"HSE06": 6.32, "LAK": 6.52, "r²SCAN": 6.6}, "scavenging_energies_eV": {"between the electrode's inner atoms": {"HSE06": 5.82, "LAK": 5.86, "r²SCAN": 5.75}}, "moving_its_O_to_the_nearer_interface_eV": {"HSE06": 2.64, "LAK": 2.71, "r²SCAN": 2.7}, "electron_barrier_of_the_clean_interface_eV": {"HSE06": 1.67, "LAK": 1.47, "r²SCAN": 1.32}, "shift_of_that_barrier_eV": {"HSE06": -0.02, "LAK": -0.01, "r²SCAN": -0.02}, "agreement_of_the_functionals": {"formation_energy": "the same sign in all, with a spread of 0.28 eV, or 4% of its mean size", "shift_of_the_barrier": "within 0.02 eV of zero in all, with a spread of 0.01 eV"}, "relaxed_structure": {"HSE06": {"bonds_angstrom": {"Hf113": {"O105": 2.03, "O129": 2.07, "O116": 2.15, "O127": 2.18, "O97": 2.18, "O123": 2.19}, "Hf91": {"O247": 2.03, "O79": 2.05, "O107": 2.08, "O95": 2.14, "O83": 2.2, "O97": 2.22}, "Hf111": {"O95": 2.02, "O119": 2.05, "O123": 2.12, "O96": 2.14, "O106": 2.16, "O126": 2.29}, "Hf85": {"O247": 2.01, "O93": 2.07, "O81": 2.12, "O248": 2.14, "O246": 2.15, "O96": 2.2}}, "distances_across_the_vacancy_angstrom": {"Hf91–Hf85": {"now": 3.36, "clean": 3.34}, "Hf91–Hf111": {"now": 3.38, "clean": 3.4}, "Hf113–Hf91": {"now": 3.36, "clean": 3.42}, "Hf111–Hf85": {"now": 3.46, "clean": 3.46}, "Hf113–Hf111": {"now": 3.53, "clean": 3.56}, "Hf113–Hf85": {"now": 3.97, "clean": 3.98}}, "largest_move_of_a_host_atom_angstrom": {"within 5 Å": 0.08, "beyond": 0.02}, "near_atoms_angstrom": {"Hf113": [-1.28, -0.84, 1.41], "Hf91": [-1.24, 1.33, -1.16], "Hf111": [1.41, 1.41, 0.94], "Hf85": [1.25, -0.88, -1.65], "O123": [0.16, 0.49, 2.39], "O247": [0.19, 0.64, -2.43], "O95": [0.39, 2.49, -0.43], "O96": [2.58, -0.03, -0.12], "O97": [-2.65, 0.01, -0.05], "O105": [-1.27, -2.58, 0.37], "O93": [1.31, -2.58, -0.47], "O248": [-0.52, -1.94, -2.26], "O107": [-2.28, 2.54, 0.17], "O129": [-0.37, -1.9, 2.94], "O79": [-2.56, 0.48, -2.48], "O127": [-2.51, 0.55, 2.55], "O117": [2.31, -1.96, 2.07], "O126": [2.81, 0.5, 2.51], "O246": [2.79, 0.23, -2.65], "O106": [3.1, 2.47, 0.13], "O119": [1.48, 3.13, 2.06], "O83": [-1.0, 2.97, -2.6], "O116": [-3.05, -1.88, 2.06], "O81": [1.77, -2.22, -3.21]}}, "r²SCAN": {"bonds_angstrom": {"Hf113": {"O105": 2.02, "O129": 2.07, "O116": 2.16, "O97": 2.17, "O127": 2.18, "O123": 2.19}, "Hf91": {"O247": 2.03, "O79": 2.05, "O107": 2.08, "O95": 2.14, "O83": 2.19, "O97": 2.23}, "Hf111": {"O95": 2.01, "O119": 2.05, "O123": 2.12, "O96": 2.14, "O106": 2.16, "O126": 2.28}, "Hf85": {"O247": 2.01, "O93": 2.07, "O81": 2.11, "O246": 2.15, "O248": 2.16, "O96": 2.19}}, "distances_across_the_vacancy_angstrom": {"Hf91–Hf85": {"now": 3.36, "clean": 3.35}, "Hf91–Hf111": {"now": 3.37, "clean": 3.4}, "Hf113–Hf91": {"now": 3.35, "clean": 3.41}, "Hf111–Hf85": {"now": 3.45, "clean": 3.44}, "Hf113–Hf111": {"now": 3.53, "clean": 3.55}, "Hf113–Hf85": {"now": 3.96, "clean": 3.97}}, "largest_move_of_a_host_atom_angstrom": {"within 5 Å": 0.08, "beyond": 0.02}}}, "other_minima_without_the_electronic_search": {"HSE06": [{"eV_higher": 0.49}], "r²SCAN": [{"eV_higher": 0.53}]}, "electrons": {"HSE06": {"oxide_edges_nearest_the_defect_in_the_clean_stack_eV": {"valence": -4.03, "conduction": 1.66}, "those_edges_as_the_layer_of_defects_shifts_them_eV": {"valence": -4.03, "conduction": 1.65}, "peaks_that_it_adds_in_that_gap": [{"eV": -1.08, "state": "filled", "states_on_the_near_atoms": 1.5, "mostly_on": ["Hf91", "Hf113", "Hf111", "Hf85"]}], "bader_electrons_gained_by_the_electrode": 0.01, "bader_charges": {"Hf113": 2.49, "Hf91": 2.1, "Hf111": 2.56, "Hf85": 2.58}, "their_changes_from_the_clean_stack": {"Hf113": -0.27, "Hf91": -0.66, "Hf111": -0.21, "Hf85": -0.15}, "spin_on_the_near_atoms_muB": 0.0, "shift_of_the_oxide's_bands_eV_by_distance_from_that_interface": {"5 Å": -0.01, "8 Å": -0.01, "11 Å": -0.01, "15 Å": 0.0, "17 Å": 0.0}}, "LAK": {"oxide_edges_nearest_the_defect_in_the_clean_stack_eV": {"valence": -3.35, "conduction": 1.45}, "those_edges_as_the_layer_of_defects_shifts_them_eV": {"valence": -3.35, "conduction": 1.45}, "peaks_that_it_adds_in_that_gap": [{"eV": -0.88, "state": "filled", "states_on_the_near_atoms": 1.5, "mostly_on": ["Hf91", "Hf113", "Hf111", "Hf85"]}], "bader_electrons_gained_by_the_electrode": 0.01, "bader_charges": {"Hf113": 2.5, "Hf91": 2.06, "Hf111": 2.58, "Hf85": 2.6}, "their_changes_from_the_clean_stack": {"Hf113": -0.28, "Hf91": -0.7, "Hf111": -0.19, "Hf85": -0.15}, "spin_on_the_near_atoms_muB": 0.0, "shift_of_the_oxide's_bands_eV_by_distance_from_that_interface": {"5 Å": 0.0, "8 Å": 0.0, "11 Å": -0.01, "15 Å": -0.01, "17 Å": -0.01}}, "r²SCAN": {"oxide_edges_nearest_the_defect_in_the_clean_stack_eV": {"valence": -3.28, "conduction": 1.3}, "those_edges_as_the_layer_of_defects_shifts_them_eV": {"valence": -3.28, "conduction": 1.3}, "peaks_that_it_adds_in_that_gap": [{"eV": -0.78, "state": "filled", "states_on_the_near_atoms": 1.5, "mostly_on": ["Hf91", "Hf113", "Hf111", "Hf85"]}], "bader_electrons_gained_by_the_electrode": 0.01, "bader_charges": {"Hf113": 2.44, "Hf91": 2.1, "Hf111": 2.51, "Hf85": 2.53}, "their_changes_from_the_clean_stack": {"Hf113": -0.29, "Hf91": -0.62, "Hf111": -0.21, "Hf85": -0.16}, "spin_on_the_near_atoms_muB": 0.0, "shift_of_the_oxide's_bands_eV_by_distance_from_that_interface": {"5 Å": 0.0, "8 Å": -0.01, "11 Å": -0.01, "15 Å": -0.01, "17 Å": -0.01}}}, "in_a_second_code": {"about": "r²SCAN single points in VASP at 600 eV, on the same structures and 2×2×1 mesh, with and without spin, and with its own molecules' energies and our DFT code's step to the denser mesh.", "formation_energy_eV": 6.67, "shift_of_the_barrier_eV": -0.02}, "run_times": ["search of the defect's forms with the learned potential PET-MAD, 3 runs (254 to 256 atoms): 147 to 417 s each on 16 vCPUs (AMD EPYC, Intel Xeon).", "relaxation with r²SCAN in our DFT code, 16 runs (255 to 256 atoms): 154 to 708 s each on 16 vCPUs (AMD EPYC, Intel Xeon).", "single point with r²SCAN in our DFT code, 9 runs (254 to 256 atoms): 266 to 1,322 s each on 32 vCPUs (AMD EPYC, Intel Xeon).", "relaxation with r²SCAN in our DFT code, 4 runs (254 atoms): 536 to 1,042 s each on 32 vCPUs (AMD EPYC, Intel Xeon).", "relaxations with a learned potential, and not DFT, 3 runs (254 to 256 atoms): 9 to 14 s each on one shared H100.", "single point with HSE06 in our DFT code, 2 runs (254 to 255 atoms): 234 to 253 s each on one H100.", "relaxation with HSE06 in our DFT code (255 atoms): 40 s on one H200.", "single point with HSE06 in our DFT code, 3 runs (255 to 256 atoms): 215 to 344 s each on one H200.", "relaxation with HSE06 in our DFT code, 4 runs (254 atoms): 51 to 155 s each on one H100.", "single point with LAK in our DFT code, 5 runs (254 to 256 atoms): 1,003 to 1,658 s each on 32 vCPUs (AMD EPYC).", "survey of an interstitial's places with the learned potential PET-MAD, 2 runs (256 atoms): 97 to 114 s each on 16 vCPUs (Intel Xeon).", "single point with PBEsol in our DFT code, 3 runs (255 to 256 atoms): 464 to 659 s each on 32 vCPUs (AMD EPYC)."]}